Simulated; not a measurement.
{"formula": "CaBi2Te4", "space_group": "R-3m", "property": "dielectric response", "method": {"name": "r²SCAN perturbation theory for the field, and r²SCAN+rVV10 finite displacements for the vibrations, at 0 K", "program": "dft", "known_error": "In our tests of r²SCAN on salts of Pb or Bi, without spin–orbit coupling, the static permittivity was typically 17% from the measured one and up to 68% (12 crystals), and the electronic permittivity was typically 26% too low where it was over 10 (6 crystals)."}, "notes": ["The indices and the reflectance, at normal incidence, hold well below the gap and above the vibrations, and the polarisability is by Clausius and Mossotti's relation. A single permittivity is a mean over directions, and the single index and the reflectance follow from the mean electronic permittivity. The principal indices are listed lowest first, and the birefringence is their spread.", "Tensors have x along a and y in the plane of a and b, and a Born tensor is that of the atom at its site's listed position, with a row for each direction of the field. An element's sites are numbered in the structure's order.", "The listed frequencies are harmonic, at Γ and transverse, with each degenerate set given once. Stability away from Γ wasn't calculated.", "The remaining notes are on the crystal's structure and ground state.", "Without spin–orbit coupling, the gap in r²SCAN+rVV10 of a compound of Pb, Bi or Po can be far wider than the real one, as it is in PbTe and Bi₂Te₃.", "With spin–orbit coupling a gap in r²SCAN+rVV10 is usually too narrow, so it needn't be nearer the real one than the gap without."], "caution": "Some of these results are doubtful; see the notes after them.", "structure": {"cell": {"a": 4.423, "c": 42.693}, "sites": [["Ca", "3a", 0, 0, 0], ["Bi", "6c", 0, 0, 0.4251], ["Te", "6c", 0, 0, 0.1311], ["Te", "6c", 0, 0, 0.2898]], "relaxed_in": "r²SCAN+rVV10", "starting_structure": "a calculated one, made by putting other elements into a structure from the Materials Project or the Crystallography Open Database and relaxing it with the learned potential PET-OMat"}, "values": {"static_permittivity": 36.7, "electronic_permittivity": 13.9, "ionic_permittivity": 22.8, "refractive_index": 3.73, "principal_refractive_indices": [3.284, 3.934, 3.934], "birefringence": 0.65, "reflectance_below_the_gap": 0.333, "electronic_polarisability_Å3_per_formula_unit": 46.7, "static_permittivity_tensor": [[47.0, 0, 0], [0, 47.0, 0], [0, 0, 15.9]], "electronic_permittivity_tensor": [[15.5, 0, 0], [0, 15.5, 0], [0, 0, 10.8]], "born_charges_e": [{"site": "Ca", "mean": 2.9, "tensor": [[2.47, 0, 0], [0, 2.47, 0], [0, 0, 3.77]]}, {"site": "Bi", "mean": 4.8, "tensor": [[6.07, 0, 0], [0, 6.07, 0], [0, 0, 2.24]]}, {"site": "Te1", "mean": -2.37, "tensor": [[-3.27, 0, 0], [0, -3.27, 0], [0, 0, -0.56]]}, {"site": "Te2", "mean": -3.88, "tensor": [[-4.04, 0, 0], [0, -4.04, 0], [0, 0, -3.57]]}], "infrared_active_frequencies_cm-1": [55, 90, 102, 142, 160, 200], "permittivity_that_each_adds": [15.4, 0.61, 4.33, 0.39, 1.35, 0.71], "other_optical_frequencies_cm-1": [27, 44, 82, 109, 118, 149], "highest_polar_longitudinal_frequency_cm-1": 221}, "ground_state": {"method": "r²SCAN+rVV10", "program": "dft", "energy_above_hull_meV_per_atom": 23, "magnetic_order": "none"}, "notes_on_the_results": {"notes": ["The least direct gap is only 1.04 eV in r²SCAN+rVV10, whose gaps are usually too narrow, and spin–orbit coupling is left out, so the electronic permittivity and the figures that follow from it may be far off.", "Of the 22.8 that the ions add to the mean permittivity, 15.4 comes from the vibration at 55 cm⁻¹ (kinetic energy 54% Te and 37% Bi) and 4.33 from that at 102 cm⁻¹ (77% Te and 19% Bi). The polar vibrations' mean frequency, weighted by what each adds and taken over inverse squares, is 64 cm⁻¹.", "The lowest optical vibration's kinetic energy is 69% Bi and 31% Te, and the highest one's 90% Ca.", "Spin–orbit coupling closes the gap in r²SCAN+rVV10, so these values, which leave it out, may be far off.", "The structure's symmetry forbids piezoelectricity."]}, "run_times": {"this_property": ["r²SCAN+rVV10 finite-difference Γ-point phonons with their ground state (7 atoms, 98 k-points): 67 s on 4 vCPUs (AMD EPYC 9R45).", "r²SCAN DFPT permittivity and Born charges with their ground state (7 atoms, 98 k-points, 392-point k-mesh for the density and further k-points of its own for the field's response): 2.1 min on 4 vCPUs (AMD EPYC 9R45).", "Together these used 13 vCPU-minutes."]}}